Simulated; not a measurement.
{"formula": "CaRuGa", "space_group": "P4/nmm", "property": "plasma frequency and Fermi velocity", "method": {"name": "r²SCAN", "program": "The DFT code and BoltzTraP2 26.3.1", "known_error": "In our tests on 28 metals, its plasma frequencies missed the measured ones by 13% in the median and were mostly too high, most of all in the magnets Fe and FeSn, at 1.7 and 2.6 times the measured."}, "notes": ["BoltzTraP2 interpolated the bands from 990 irreducible k-points. The sums over the Fermi surface are at 300 K, without spin–orbit coupling. The plasma frequency is Drude's, unscreened. All electrons are taken to have one mean free path λ, which isn't calculated. Correlations that make electrons heavier are left out."], "structure": {"origin_choice": 2, "cell": {"a": 4.498, "c": 6.352}, "sites": [["Ca", "2c", 0.25, 0.25, 0.3115], ["Ru", "2a", 0.75, 0.25, 0], ["Ga", "2c", 0.25, 0.25, 0.8359]], "relaxed_in": "r²SCAN", "starting_structure": "a calculated one from the Open Quantum Materials Database"}, "values": {"plasma_frequency_eV": 3.61, "rms_fermi_velocity_1e5_m_per_s": 4.54, "resistivity_times_mean_free_path_1e-16_ohm_m2": 17.7, "lowest_plasma_frequency_eV": 2.75, "highest_plasma_frequency_eV": 3.97, "resistivity_times_mean_free_path_along_best_axis_1e-16_ohm_m2": 14.7, "resistivity_times_mean_free_path_along_worst_axis_1e-16_ohm_m2": 29.9}, "ground_state": {"method": "r²SCAN", "program": "dft", "energy_above_hull_meV_per_atom": 2, "magnetic_order": "none"}, "notes_on_the_results": {"notes": ["The plasma frequency is 3.97 eV in the ab plane and 2.75 along c, with a root mean square of 3.61. On their own k-mesh, these sums have 0.52 states per eV and atom at the Fermi level.", "The resistivity times λ is 14.7 × 10⁻¹⁶ Ω m² in the ab plane and 29.9 along c, with a harmonic mean of 17.7."]}, "run_times": {"this_property": ["r²SCAN single point with band energies, 2 runs (6 atoms, 360 k-points): 11 s (bands at 72 k-points) and 13 s (bands at 168 k-points) on 4 vCPUs (AMD EPYC).", "r²SCAN single point with band energies, 5 runs (6 atoms, 360 k-points): from 8 s (bands at 390 k-points) to 15 s (bands at 990 k-points) on 16 vCPUs (AMD EPYC), summing to 52 s.", "BoltzTraP2, band interpolation and Boltzmann transport, 4 runs (6 atoms, 6 bands): from 3 s (390 irreducible k-points) to 10 s (990 irreducible k-points) on 4 vCPUs (AMD EPYC), summing to 21 s.", "Together these used 17 vCPU-minutes."]}}